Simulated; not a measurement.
{"material": "amorphous Ba₃₅B₃₃Al₃₂ oxide", "family": "silicate glasses and oxynitrides", "design": {"base": "B", "second": "Ba", "second_percent": 35, "third": "Al", "third_percent": 32, "fourth": null, "fourth_percent": 0, "nitrogen": 0}, "nominal_atomic_percent": {"Al": 13.76, "B": 14.19, "Ba": 15.05, "O": 56.99}, "method": "One cell of this glass, which learned potentials quenched from the melt and DFT then relaxed. One cell's values scatter about the glass's. Springs kept the hot anions from pairing. So fast a quench leaves more disorder than a real glass has, and the composition may really crystallise or unmix. VASP then calculated the cells in r²SCAN+rVV10 at one k-point, without spin. A cell counts as relaxed if no force is over 0.15 eV/Å. A learned potential proposes how the ions follow a strain or a field, and directions in which it slides are pinned. That can leave one cell's modulus a fifth too high. The moduli are Voigt's averages, an upper bound. Neighbours are counted within 1.32 times the cation's usual distance to its three nearest anions, and their means are over the cations. The mean bond length averages each kind of bond's median. The formation energy is from the elements' crystals and molecules, whose runs had their own cutoff and k-meshes, with no correction. The electrons' responses are plain r²SCAN's. The spectrum is of independent electrons on a finer mesh, with the empty bands raised by HSE06's shift. Tauc's line is fitted where α is 30,000 to 200,000 per cm, and no gap is given where it ends well below the cells' lowest transitions. The index is at 633 nm, from ε∞ in a finite field, with that spectrum's dispersion.", "check_against_measurements": {"summary": "Against measurements on dense films and bulk glasses of oxides and oxynitrides, this method's mean error, and its root-mean-square error in a change, were: density 1% low and 5% (45 cases); Young's modulus 18% low and 21% (29 cases); index 1% high and 3% (34 cases); dielectric constant κ 3% low and 37% (76 cases); Tauc gap 13% low and 23% (31 cases, and 1 with no value). Over amorphous materials of all sorts, they were 1% high and 2% for 50 bond lengths, and 1% high and 13% for 53 coordination numbers. No formation energy or thermal conductivity was compared.", "properties": {"density": {"bar": "met", "least_change_taken_as_resolved": "12%"}, "Young's modulus": {"bar": "missed, with an error in a change of 21% (23% among films), against a bar of 11% and 64% for predicting no change", "least_change_taken_as_resolved": "26%"}, "refractive index": {"bar": "missed, with an error in a change of 4.1% among films, against a bar of 3.5% and 19% for predicting no change", "least_change_taken_as_resolved": "7%"}, "dielectric constant κ": {"bar": "missed, with an error in a change of 37% (45% among films), against a bar of 15% and 90% for predicting no change", "least_change_taken_as_resolved": "57%"}, "Tauc gap": {"bar": "missed, with an error in a change of 23%, against a bar of 9% and 39% for predicting no change", "least_change_taken_as_resolved": "26%"}, "mean bond length": {"bar": "missed, with an error in a change of 2.7% among films, against a bar of 2% and 22% for predicting no change", "least_change_taken_as_resolved": "4%"}, "mean coordination number": {"bar": "missed, with an error in a change of 13% (15% among films), against a bar of 10% and 69% for predicting no change", "least_change_taken_as_resolved": "17%"}}}, "atoms_in_the_cell": {"Al": 13, "B": 15, "Ba": 15, "O": 57}, "density_g_per_cm3": 3.871, "youngs_modulus_gpa": 52.264, "mean_coordination": 5.023, "mean_bond_length_angstrom": 2.262, "formation_energy_ev_per_atom": -3.064, "static_dielectric_constant": 10.181, "refractive_index": 1.664, "tauc_gap_ev": 5.976, "bulk_modulus_gpa": 58.865, "shear_modulus_gpa": 19.328, "electronic_dielectric_constant": 2.72, "hse06_gap_between_levels_at_gamma_ev": 5.19, "failures": [], "structure_from_the_learned_potential": {"cubic_cell_side_angstrom": 11.463, "positions_angstrom": {"Al": [[2.382, 1.024, 1.399], [3.029, 6.788, 0.727], [11.155, 4.675, 10.096], [9.74, 3.609, 3.345], [5.286, 0.804, 1.806], [0.874, 1.789, 9.821], [3.384, 1.516, 9.84], [4.954, 2.323, 5.972], [5.495, 10.994, 10.308], [6.216, 2.162, 9.098], [8.108, 8.485, 6.256], [4.668, 8.011, 9.46], [8.432, 4.363, 8.588]], "B": [[10.01, 10.192, 0.564], [1.299, 4.767, 0.828], [2.817, 7.94, 7.342], [0.298, 2.794, 1.945], [6.699, 6.775, 8.099], [10.63, 11.091, 9.897], [11.181, 1.738, 5.015], [5.048, 0.035, 4.427], [10.943, 8.524, 6.334], [7.262, 7.966, 3.713], [1.276, 6.581, 8.798], [5.685, 6.849, 1.951], [1.605, 7.554, 5.239], [6.954, 2.93, 2.769], [2.018, 2.521, 5.879]], "Ba": [[9.262, 0.794, 7.356], [8.285, 11.372, 3.728], [7.28, 9.039, 0.718], [3.523, 4.374, 7.946], [9.7, 7.978, 9.289], [3.472, 9.077, 3.206], [5.352, 4.246, 0.401], [2.007, 11.061, 7.017], [1.879, 9.599, 11.032], [11.008, 5.022, 6.163], [7.316, 4.832, 5.265], [10.883, 7.142, 2.414], [5.767, 10.537, 7.303], [3.376, 4.467, 3.681], [8.858, 1.713, 11.456]], "O": [[4.253, 10.735, 5.211], [0.195, 5.274, 0.222], [10.338, 0.709, 5.036], [6.527, 6.542, 0.974], [10.024, 8.845, 0.437], [3.228, 1.89, 6.041], [2.586, 5.088, 0.489], [0.237, 7.785, 5.357], [9.087, 3.553, 7.19], [3.647, 8.692, 8.099], [5.393, 11.089, 3.144], [1.169, 3.919, 1.926], [9.624, 5.268, 9.539], [10.407, 2.998, 1.824], [5.657, 11.165, 0.532], [0.729, 7.63, 9.38], [10.971, 10.956, 11.254], [4.931, 4.033, 5.706], [6.118, 3.97, 2.894], [3.68, 7.496, 10.757], [3.899, 1.876, 1.751], [9.107, 10.917, 1.258], [10.907, 2.965, 4.493], [1.829, 7.791, 1.428], [11.116, 2.927, 10.186], [2.61, 10.802, 1.635], [2.075, 6.739, 4.33], [5.49, 6.632, 8.732], [2.287, 6.734, 7.779], [6.027, 7.677, 3.042], [2.096, 1.367, 11.092], [5.747, 9.307, 9.895], [0.873, 1.603, 2.098], [2.472, 8.346, 6.072], [0.937, 5.249, 8.929], [9.458, 10.655, 9.452], [7.47, 5.682, 7.852], [5.676, 1.198, 4.834], [6.729, 1.906, 1.826], [3.953, 11.372, 9.523], [7.959, 10.2, 6.095], [8.237, 8.664, 3.131], [4.338, 6.501, 1.939], [7.16, 8.022, 7.707], [1.873, 3.852, 5.876], [7.447, 3.3, 9.627], [6.729, 0.551, 9.562], [0.078, 0.35, 9.141], [8.155, 2.824, 3.476], [9.73, 7.867, 6.565], [0.942, 1.616, 5.721], [11.355, 9.592, 6.967], [4.703, 2.652, 9.921], [9.694, 5.268, 3.78], [5.821, 1.981, 7.43], [2.179, 2.103, 8.687], [7.282, 7.54, 5.017]]}}, "structure_relaxed_by_dft": {"cubic_cell_side_angstrom": 11.434, "positions_angstrom": {"Al": [[2.359, 0.996, 1.401], [3.028, 6.751, 0.725], [11.112, 4.652, 10.077], [9.716, 3.609, 3.345], [5.264, 0.8, 1.808], [0.865, 1.778, 9.786], [3.364, 1.516, 9.816], [4.957, 2.313, 5.95], [5.464, 10.961, 10.274], [6.199, 2.141, 9.071], [8.102, 8.467, 6.257], [4.635, 8.0, 9.435], [8.408, 4.346, 8.573]], "B": [[10.001, 10.224, 0.576], [1.303, 4.733, 0.838], [2.794, 7.928, 7.306], [0.296, 2.767, 1.966], [6.654, 6.748, 8.076], [10.613, 11.069, 9.863], [11.157, 1.764, 5.015], [5.038, 0.024, 4.404], [10.926, 8.53, 6.311], [7.297, 7.945, 3.696], [1.218, 6.566, 8.752], [5.724, 6.828, 1.923], [1.603, 7.508, 5.216], [6.933, 2.929, 2.769], [2.018, 2.523, 5.88]], "Ba": [[9.247, 0.774, 7.345], [8.279, 11.37, 3.722], [7.27, 9.063, 0.738], [3.523, 4.391, 7.918], [9.568, 7.916, 9.342], [3.473, 9.028, 3.198], [5.395, 4.238, 0.366], [2.044, 11.046, 7.016], [1.786, 9.529, 11.017], [11.013, 5.021, 6.162], [7.308, 4.842, 5.247], [10.845, 7.147, 2.444], [5.76, 10.506, 7.281], [3.386, 4.413, 3.635], [8.846, 1.755, 11.422]], "O": [[4.231, 10.708, 5.193], [0.201, 5.24, 0.221], [10.285, 0.756, 5.033], [6.582, 6.523, 0.951], [10.062, 8.875, 0.447], [3.232, 1.883, 6.01], [2.599, 5.048, 0.496], [0.234, 7.729, 5.359], [9.08, 3.543, 7.18], [3.621, 8.676, 8.072], [5.397, 11.035, 3.126], [1.174, 3.89, 1.939], [9.57, 5.246, 9.559], [10.373, 2.991, 1.827], [5.61, 11.138, 0.525], [0.641, 7.612, 9.318], [10.934, 11.02, 11.235], [4.934, 4.025, 5.698], [6.102, 3.978, 2.885], [3.631, 7.479, 10.718], [3.868, 1.855, 1.782], [9.07, 10.924, 1.264], [10.918, 2.991, 4.467], [1.821, 7.731, 1.445], [11.064, 2.902, 10.154], [2.585, 10.741, 1.622], [2.069, 6.671, 4.321], [5.438, 6.608, 8.706], [2.234, 6.733, 7.741], [6.06, 7.66, 3.015], [2.079, 1.372, 11.07], [5.734, 9.275, 9.869], [0.86, 1.57, 2.124], [2.478, 8.321, 6.022], [0.903, 5.226, 8.895], [9.454, 10.585, 9.428], [7.439, 5.658, 7.854], [5.671, 1.193, 4.802], [6.705, 1.901, 1.83], [3.927, 11.341, 9.483], [7.946, 10.182, 6.079], [8.284, 8.628, 3.112], [4.373, 6.49, 1.894], [7.111, 7.997, 7.673], [1.884, 3.857, 5.879], [7.416, 3.289, 9.607], [6.715, 0.535, 9.542], [0.101, 0.328, 9.09], [8.133, 2.824, 3.484], [9.722, 7.872, 6.61], [0.932, 1.625, 5.743], [11.343, 9.651, 6.839], [4.694, 2.636, 9.893], [9.646, 5.269, 3.781], [5.81, 1.94, 7.405], [2.172, 2.116, 8.659], [7.301, 7.525, 5.002]]}}, "run_times": ["melt and quench on the learned potential PET-MAD-S 1.6 (with VASP's single points, to correct its pressure), 6 runs (100 atoms): 7,331 to 7,776 s each on 4 vCPUs (AMD EPYC).", "r²SCAN+rVV10 relaxation in VASP, 6 runs (100 atoms): 244 to 1,265 s each on 16 vCPUs (AMD EPYC, Intel Xeon).", "r²SCAN response to a field in VASP, 4 runs (100 atoms): 560 to 1,013 s each on 16 vCPUs (AMD EPYC, Intel Xeon).", "r²SCAN+rVV10 force constants in VASP, 4 runs (100 atoms): 350 to 1,020 s each on 16 vCPUs (Intel Xeon).", "r²SCAN+rVV10 elastic constants in VASP, 6 runs (100 atoms): 533 to 1,176 s each on 16 vCPUs (AMD EPYC, Intel Xeon).", "HSE06 levels in VASP, 4 runs (100 atoms): 134 to 337 s each on 16 vCPUs (AMD EPYC, Intel Xeon).", "r²SCAN optical spectrum in VASP, 4 runs (100 atoms): 423 to 597 s each on 16 vCPUs (AMD EPYC)."]}